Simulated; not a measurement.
{"formula": "CaIn", "space_group": "I4/mmm", "property": "shifts of the vibrations at Γ with pressure", "method": {"name": "harmonic modes at Γ, from force constants by perturbation theory in r²SCAN, in cells with 2% less and more volume, with the shape and atoms relaxed", "program": "The DFT code, with our own scripts for the modes and their slopes", "known_error": "In our only test on a metal, Sb, the slope was nearly twice the measured one, while in 14 insulators without moments, half of 62 measured slopes, all under 10 cm⁻¹ per GPa, were met within 0.4."}, "notes": ["A Grüneisen parameter is −d ln ν/d ln V, and a slope is that times the frequency over the bulk modulus, both at zero pressure and 0 K.", "Under 50 cm⁻¹ neither a Grüneisen parameter nor a slope counts as a value, since a small error in the forces can change them much.", "In our tests, two codes' Grüneisen parameters differed by up to 0.15 for lines above 170 cm⁻¹, and mostly by up to 0.4 for those from 90 to 150, and none under 90 was compared. For a line near 90 cm⁻¹ that pressure softens fast, they were −5.9 and −4.4.", "In our tests on 20 non-magnetic metals in r²SCAN, 1.5 times the k-points along each axis changed the highest line's Grüneisen parameter by 3% or less in 18, and by 10 and 14% in the other two.", "The k-points can move a metal's low modes far: in our tests a denser mesh raised one by half in one metal, and made a large imaginary one real in another."], "caution": "Some of these results are doubtful; see the notes after them.", "structure": {"cell": {"a": 7.361, "c": 8.34}, "sites": [["Ca", "4d", 0, 0.5, 0.25], ["Ca", "4e", 0, 0, 0.2078], ["In", "8h", 0.2822, 0.2822, 0]], "relaxed_in": "r²SCAN", "starting_structure": "a calculated one from the Materials Project"}, "values": {"highest_mode_slope_cm-1_per_GPa": 7.4, "highest_mode_gruneisen_parameter": 1.4, "least_gruneisen_parameter_of_modes_from_50_cm-1": 0.2, "modes": [{"frequency_cm-1": 41, "symmetry": "B1g", "allowed_in": "Raman", "gruneisen_parameter": null, "slope_cm-1_per_GPa": null, "kinetic_energy_and_motion": "In 75%, Ca 25%"}, {"frequency_cm-1": 67, "symmetry": "Eg", "allowed_in": "Raman", "gruneisen_parameter": 0.2, "slope_cm-1_per_GPa": 0.3, "kinetic_energy_and_motion": "In 90%"}, {"frequency_cm-1": 71, "symmetry": "A1g", "allowed_in": "Raman", "gruneisen_parameter": 1.2, "slope_cm-1_per_GPa": 2.3, "kinetic_energy_and_motion": "In 88%"}, {"frequency_cm-1": 75, "symmetry": "Eu", "allowed_in": "infrared", "gruneisen_parameter": 0.9, "slope_cm-1_per_GPa": 1.7, "kinetic_energy_and_motion": "In 91%"}, {"frequency_cm-1": 76, "symmetry": "B2g", "allowed_in": "Raman", "gruneisen_parameter": 1.6, "slope_cm-1_per_GPa": 3.2, "kinetic_energy_and_motion": "In 100%"}, {"frequency_cm-1": 84, "symmetry": "A2g", "allowed_in": "neither Raman nor infrared", "gruneisen_parameter": 1.4, "slope_cm-1_per_GPa": 3.1, "kinetic_energy_and_motion": "In 100%"}, {"frequency_cm-1": 85, "symmetry": "B1u", "allowed_in": "neither Raman nor infrared", "gruneisen_parameter": 1.5, "slope_cm-1_per_GPa": 3.4, "kinetic_energy_and_motion": "In 100%"}, {"frequency_cm-1": 109, "symmetry": "Eg", "allowed_in": "Raman", "gruneisen_parameter": 1.8, "slope_cm-1_per_GPa": 5.3, "kinetic_energy_and_motion": "Ca 100%"}, {"frequency_cm-1": 127, "symmetry": "A2u", "allowed_in": "infrared", "gruneisen_parameter": 1.7, "slope_cm-1_per_GPa": 5.6, "kinetic_energy_and_motion": "Ca 99%"}, {"frequency_cm-1": 143, "symmetry": "Eu", "allowed_in": "infrared", "gruneisen_parameter": 1.8, "slope_cm-1_per_GPa": 6.7, "kinetic_energy_and_motion": "Ca 74%, In 26%"}, {"frequency_cm-1": 158, "symmetry": "A2u", "allowed_in": "infrared", "gruneisen_parameter": 1.7, "slope_cm-1_per_GPa": 7.0, "kinetic_energy_and_motion": "Ca 75%, In 25%"}, {"frequency_cm-1": 175, "symmetry": "B1g", "allowed_in": "Raman", "gruneisen_parameter": 1.79, "slope_cm-1_per_GPa": 8.2, "kinetic_energy_and_motion": "Ca 75%, In 25%"}, {"frequency_cm-1": 189, "symmetry": "Eg", "allowed_in": "Raman", "gruneisen_parameter": 1.48, "slope_cm-1_per_GPa": 7.4, "kinetic_energy_and_motion": "Ca 90%"}, {"frequency_cm-1": 192, "symmetry": "Eu", "allowed_in": "infrared", "gruneisen_parameter": 1.45, "slope_cm-1_per_GPa": 7.3, "kinetic_energy_and_motion": "Ca 91%"}, {"frequency_cm-1": 200, "symmetry": "A1g", "allowed_in": "Raman", "gruneisen_parameter": 1.4, "slope_cm-1_per_GPa": 7.4, "kinetic_energy_and_motion": "Ca 88%"}], "bulk_modulus_GPa": 38, "percent_change_of_axes_for_1_percent_of_volume": {"a": 0.32, "c": 0.35}}, "ground_state": {"method": "r²SCAN", "program": "dft", "energy_above_hull_meV_per_atom": 0, "magnetic_order": "none"}, "notes_on_the_results": {"notes": ["If it's really a metal, free electrons largely hide the infrared lines.", "A separate calculation of its harmonic spectrum, by frozen waves, found no imaginary mode at its own wavevectors."]}, "run_times": {"this_property": ["r²SCAN relaxation in a fixed cell, 5 runs (8 atoms, 384 k-points): from 5 s (2 steps) to 11 s (3 steps) on 16 vCPUs, summing to 39 s.", "r²SCAN DFPT Γ-point phonons with their ground state, 3 runs (8 atoms, 384 k-points): 4.7 to 9.5 min each on 16 vCPUs, summing to 19 min.", "Together these used 5.3 vCPU-hours."]}}